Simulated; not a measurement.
{"series": "Reductive elimination of H–X from RuHX2, in the gas", "what_changes": "the ligand X", "about": "These values are gathered from the members' own records, and the series may have further members that aren't given here. A pair of members is compared in the methods that have both. The methods disagree on it if two put it in opposite orders, each by more than any stated margin, and it's otherwise too close to tell if one is within that margin. Signs are counted likewise. A percentage is null where the mean size is within the margin. Agreement between methods doesn't show that they're right.", "quantities": [{"quantity": "the reaction's enthalpy at 298 K, in kJ/mol", "methods_and_checks": ["Single points, in Gaussian bases, on PBE0-D3(BJ) structures, with shared vibrational and spin–orbit terms. CCSD(T) is in a triple-zeta basis, with MP2's correction to quadruple zeta. A member may never have been made. The check that follows covers only the members that are marked as within it. On 16 measured enthalpies of reductive elimination (of H2, CH4, SiH4 or a halogen, mostly from groups 13 and 14), ωB97M-V is off by a mean of 11 kJ/mol (3.7%), and passes the marks that were set beforehand."], "members": [{"member": "RuHF2 (X = F)", "note": "RuF has a degenerate ground state, whose spin–orbit lowering (about 17 kJ/mol to first order) is treated only roughly, and may be missed in part or wholly. Every method shares that error.", "ωB97M-V": 172.5, "PBE0-D3(BJ)": 191.7, "r²SCAN-D4": 233.3, "ωB97M(2)": 188.8, "CCSD(T)": 196.5}, {"member": "RuHCl2 (X = Cl)", "note": "ωB97M-V's reaction energy is 28 kJ/mol below CCSD(T)'s 208 (both electronic), so the main value is unsure. RuCl has a degenerate ground state, whose spin–orbit lowering (about 17 kJ/mol to first order) is treated only roughly, and may be missed in part or wholly. Every method shares that error. The DFT code warned of RuCl in CCSD(T) (reference not lowest), so that method's value is less sure.", "ωB97M-V": 179.7, "PBE0-D3(BJ)": 205.7, "r²SCAN-D4": 242.1, "ωB97M(2)": 199.6, "CCSD(T)": 207.2}, {"member": "RuHBr2 (X = Br)", "note": "ωB97M-V's reaction energy is 31 kJ/mol below CCSD(T)'s 219 (both electronic), so the main value is unsure. RuBr has a degenerate ground state, whose spin–orbit lowering (about 18 kJ/mol to first order) is treated only roughly, and may be missed in part or wholly. Every method shares that error. The DFT code warned of RuBr in CCSD(T) (reference not lowest), so that method's value is less sure. Its own record has more doubts.", "ωB97M-V": 185.5, "PBE0-D3(BJ)": 214.2, "r²SCAN-D4": 248.8, "ωB97M(2)": 210.6, "CCSD(T)": 217.0}, {"member": "RuHI2 (X = I)", "note": "ωB97M-V's reaction energy is 37 kJ/mol below CCSD(T)'s 220 (both electronic), so the main value is unsure. RuI has a degenerate ground state, whose spin–orbit lowering (about 19 kJ/mol to first order) is treated only roughly, and may be missed in part or wholly. Every method shares that error. The DFT code warned of RuI in CCSD(T) (reference not lowest), so that method's value is less sure. Its own record has more doubts.", "ωB97M-V": 181.3, "PBE0-D3(BJ)": 215.3, "r²SCAN-D4": 248.4, "ωB97M(2)": 212.4, "CCSD(T)": 217.9}], "agreement": {"margin": 4.0, "all methods": {"on_each_member's_sign": {"agree": 4, "disagree": 0}, "on_each_pair's_order": {"agree": 4, "disagree": 0, "too_close_to_tell": 2}}, "PBE0-D3(BJ) against ωB97M-V": {"on_each_member's_sign": {"agree": 4, "disagree": 0}, "on_each_pair's_order": {"agree": 4, "disagree": 0, "too_close_to_tell": 2}, "mean_difference": 27.0, "mean_absolute_difference_as_percent_of_the_mean_size": 15.0, "mean_absolute_difference_in_changes_between_members_as_percent_of_their_mean_size": 116.0}, "r²SCAN-D4 against ωB97M-V": {"on_each_member's_sign": {"agree": 4, "disagree": 0}, "on_each_pair's_order": {"agree": 4, "disagree": 0, "too_close_to_tell": 2}, "mean_difference": 63.4, "mean_absolute_difference_as_percent_of_the_mean_size": 35.3, "mean_absolute_difference_in_changes_between_members_as_percent_of_their_mean_size": 48.8}, "ωB97M(2) against ωB97M-V": {"on_each_member's_sign": {"agree": 4, "disagree": 0}, "on_each_pair's_order": {"agree": 4, "disagree": 0, "too_close_to_tell": 2}, "mean_difference": 23.1, "mean_absolute_difference_as_percent_of_the_mean_size": 12.9, "mean_absolute_difference_in_changes_between_members_as_percent_of_their_mean_size": 122.2}, "CCSD(T) against ωB97M-V": {"on_each_member's_sign": {"agree": 4, "disagree": 0}, "on_each_pair's_order": {"agree": 4, "disagree": 0, "too_close_to_tell": 2}, "mean_difference": 29.9, "mean_absolute_difference_as_percent_of_the_mean_size": 16.6, "mean_absolute_difference_in_changes_between_members_as_percent_of_their_mean_size": 103.0}}}, {"quantity": "the saddle point's enthalpy over the separate reactants at 298 K, in kJ/mol", "methods_and_checks": ["Single points, in Gaussian bases, on PBE0-D3(BJ) structures, with shared vibrational and spin–orbit terms. CCSD(T) is in a triple-zeta basis, with MP2's correction to quadruple zeta. A member may never have been made. The check that follows covers only the members that are marked as within it. A check on 9 measured activation energies (of β-hydride elimination from alkyls of B, Al and Ga, and of the decay of SiH4, Si2H6 and GeH4) missed its marks, as only 5 gave a saddle in PBE0. With ωB97M-V added for such saddles, 9 of the same cases give one, and ωB97M-V is off by a mean of 10 kJ/mol (6.3%), and most on Si2H6, whose saddle lies under its products. Its changes between like molecules are 83% off, and too few are clear for a verdict."], "members": [{"member": "RuHF2 (X = F)", "note": "In enthalpy the saddle lies below the separate products, so parting those takes more than this barrier. RuF has a degenerate ground state, whose spin–orbit lowering (about 17 kJ/mol to first order) is treated only roughly, and may be missed in part or wholly. Every method shares that error.", "ωB97M-V": 142.6, "PBE0-D3(BJ)": 142.5, "r²SCAN-D4": 151.5, "ωB97M(2)": 148.8, "CCSD(T)": 146.5}, {"member": "RuHBr2 (X = Br)", "note": "In enthalpy the saddle lies below the separate products, so parting those takes more than this barrier. ωB97M-V's reaction energy is 31 kJ/mol below CCSD(T)'s 219 (both electronic), so the main value is unsure. The DFT code warned of the saddle in CCSD(T) (reference not lowest), so that method's value is less sure. Its own record has more doubts.", "ωB97M-V": 115.0, "PBE0-D3(BJ)": 142.2, "r²SCAN-D4": 163.6, "ωB97M(2)": 130.9, "CCSD(T)": 138.2}, {"member": "RuHI2 (X = I)", "note": "In enthalpy the saddle lies below the separate products, so parting those takes more than this barrier. ωB97M-V's reaction energy is 37 kJ/mol below CCSD(T)'s 220 (both electronic), so the main value is unsure. The DFT code warned of the saddle in CCSD(T) (large singles), so that method's value is less sure. Its own record has more doubts.", "ωB97M-V": 106.4, "PBE0-D3(BJ)": 136.2, "r²SCAN-D4": 157.7, "ωB97M(2)": 127.5, "CCSD(T)": 135.3}], "agreement": {"margin": 4.0, "all methods": {"on_each_member's_sign": {"agree": 3, "disagree": 0}, "on_each_pair's_order": {"agree": 0, "disagree": 2, "too_close_to_tell": 1}}, "PBE0-D3(BJ) against ωB97M-V": {"on_each_member's_sign": {"agree": 3, "disagree": 0}, "on_each_pair's_order": {"agree": 2, "disagree": 0, "too_close_to_tell": 1}, "mean_difference": 19.0, "mean_absolute_difference_as_percent_of_the_mean_size": 15.7, "mean_absolute_difference_in_changes_between_members_as_percent_of_their_mean_size": 82.6}, "r²SCAN-D4 against ωB97M-V": {"on_each_member's_sign": {"agree": 3, "disagree": 0}, "on_each_pair's_order": {"agree": 1, "disagree": 2}, "mean_difference": 36.3, "mean_absolute_difference_as_percent_of_the_mean_size": 29.9, "mean_absolute_difference_in_changes_between_members_as_percent_of_their_mean_size": 117.1}, "ωB97M(2) against ωB97M-V": {"on_each_member's_sign": {"agree": 3, "disagree": 0}, "on_each_pair's_order": {"agree": 2, "disagree": 0, "too_close_to_tell": 1}, "mean_difference": 14.4, "mean_absolute_difference_as_percent_of_the_mean_size": 11.9, "mean_absolute_difference_in_changes_between_members_as_percent_of_their_mean_size": 41.2}, "CCSD(T) against ωB97M-V": {"on_each_member's_sign": {"agree": 3, "disagree": 0}, "on_each_pair's_order": {"agree": 2, "disagree": 0, "too_close_to_tell": 1}, "mean_difference": 18.7, "mean_absolute_difference_as_percent_of_the_mean_size": 15.4, "mean_absolute_difference_in_changes_between_members_as_percent_of_their_mean_size": 69.1}}}]}